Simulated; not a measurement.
{"formula": "Rb3NpSe4", "space_group": "P2/c", "property": "relaxed structure and formation energy", "method": {"name": "r²SCAN+rVV10", "program": "dft", "known_error": "On compounds of Pa to Cm in our tests, with or without rVV10, it missed over 50 measured formation enthalpies by 0.07 to 0.08 eV per atom and 147 volumes by 2.2% on average."}, "notes": ["A learned potential took the relaxation's first steps, and DFT finished it. No distortion of lower symmetry was looked for, except any that an order of spins or orbitals brings, so the crystal may be unstable against one.", "The values with spin–orbit coupling rest on a further run, with no atom moved and the spins started along c. All the others leave it out. With Pa to Cm we haven't tested the coupling's effect on the formation energy against measurement, and it can differ much between functionals and between programs.", "The hull is built from a list of measured and predicted phases of these elements, in the same method. Most of those were relaxed by a learned potential and then loosely by DFT, which in a few left the potential's cell as it was.", "In our tests the cohesive energies of Th to Cm missed by up to 1 eV per atom.", "A label such as Rb1 counts that element's sites, in the structure's order.", "The formation energy is relative to bcc Rb, α-Np and trigonal Se.", "Our list of phases has no other structure of this formula, so none was compared.", "A partly filled 5f shell has several states in r²SCAN, and a calculation can end in one that is up to 0.1 eV per atom above the lowest, with another gap and another ranking of the magnetic orders.", "The moments on neptunium are the spins alone, without the orbital moment, which opposes the spin and is usually as large or larger. The real moments on neptunium, and their order, may be quite different, or they may vanish.", "Neptunium has no stable isotope, so this crystal is radioactive.", "r²SCAN+rVV10 can choose the wrong magnetic order, or give one to a crystal that really has none."], "structure": {"cell": {"a": 8.353, "b": 9.355, "c": 7.5, "beta": 109.37}, "sites": [["Rb", "2e", 0, 0.1079, 0.25], ["Rb", "2e", 0, 0.6098, 0.25], ["Rb", "2f", 0.5, 0.3895, 0.25], ["Np", "2f", 0.5, 0.8843, 0.25], ["Se", "4g", 0.283, 0.3168, 0.5479], ["Se", "4g", 0.3144, 0.1007, 1.0012]], "relaxed_in": "r²SCAN+rVV10", "before_relaxation": {"source": "a calculated one from the Alexandria database", "space_group": "P2/c", "cell": {"a": 8.455, "b": 9.503, "c": 7.655, "beta": 109.33}, "sites": [["Rb", "2e", 0, 0.1121, 0.25], ["Rb", "2e", 0, 0.6237, 0.25], ["Rb", "2f", 0.5, 0.3869, 0.25], ["Np", "2f", 0.5, 0.8867, 0.25], ["Se", "4g", 0.2875, 0.3139, 0.5533], ["Se", "4g", 0.3157, 0.0968, 0.9994]]}}, "values": {"formation_energy_eV_per_atom": -1.425, "energy_above_hull_meV_per_atom": 57, "cohesive_energy_eV_per_atom": 3.7, "band_gap_eV": 0.69, "gap_is_direct": false, "least_direct_gap_eV": 0.76, "density_g_per_cm3": 4.86, "volume_Å3_per_atom": 34.56, "magnetic_order": "antiferromagnetic", "kind_of_order_is_decided_in_this_method": true, "net_moment_μB_per_formula_unit": 0.0, "formation_energy_with_spin_orbit_eV_per_atom": -1.433, "band_gap_with_spin_orbit_eV": 0.62, "dimensions_of_bonding": 3, "is_polar": false, "nearest_neighbours_Å": {"Np–Se": 2.7, "Rb–Se": 3.28}, "neighbours": {"Rb1": "6 Se (2 at 3.30, 2 at 3.31 and 2 at 3.69 Å)", "Rb2": "6 Se (2 at 3.28, 2 at 3.81 and 2 at 3.82 Å, the nearest two 156° apart)", "Rb3": "6 Se (4 at 3.36 and 2 at 3.38 Å)", "Np": "6 Se (2 at 2.70, 2 at 2.81 and 2 at 2.84 Å) [NpSe₆ octahedron, angles 80 to 96°]", "Se1": "1 Np at 2.70 Å and 5 Rb (4 at 3.28 to 3.38 and 1 at 3.82 Å)", "Se2": "2 Np at 2.81 and 2.84 Å (100° apart) and 4 Rb at 3.31 to 3.81 Å"}, "lowest_mixture_of_other_formulas": [{"formula": "Rb2NpSe3", "space_group": "C2/m", "share_of_atoms": 0.75, "formation_energy_eV_per_atom": -1.604, "structure_is_from": "Alexandria"}, {"formula": "Rb2Se2", "space_group": "Pbam", "share_of_atoms": 0.25, "formation_energy_eV_per_atom": -1.117, "structure_is_by_analogy": true}], "energy_above_that_mixture_meV_per_atom": 57}, "notes_on_the_results": {"notes": ["Through its 6 Se, Np shares edges with 2 Np. That count leaves out Rb.", "Its gap is called direct or indirect in the zone of the magnetic cell, which is twice as large as the crystal's primitive cell and folds its bands. r²SCAN puts the filled 5f levels of neptunium too high and the empty ones too low, so the real gap may be much wider than r²SCAN's."]}, "run_times": {"relaxation_and_ground_state": ["The learned potential PET-OMat, first guess at the structure, which DFT may not use (16 atoms): 8 s on 4 vCPUs (Intel Xeon).", "r²SCAN+rVV10 single point, 19 runs: from 22 s (16 atoms, 45 k-points, light settings) to 12 min (64 atoms, 12 k-points, spin-polarised, light settings) on 16 vCPUs (Intel Xeon), summing to 41 min.", "r²SCAN+rVV10 relaxation (16 atoms, 45 k-points, spin-polarised, 8 steps): 8.2 min on 16 vCPUs (Intel Xeon).", "r²SCAN+rVV10 single point with band energies, 3 runs (32 atoms, spin-polarised): from 3.0 min (12 k-points, bands at 12 k-points) to 17 min (36 k-points, bands at 71 k-points) on 16 vCPUs (Intel Xeon), summing to 24 min.", "r²SCAN+rVV10+SOC single point with band energies (32 atoms, 12 k-points, bands at 12 k-points): 24 min on 16 vCPUs (Intel Xeon).", "Together these used 26 vCPU-hours."]}}